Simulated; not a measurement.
{"formula": "Li3VF6", "space_group": "Pna2_1", "property": "a calculation that gave no result", "of": {"calculation": "piezoelectricity"}, "method": {"name": "piezoelectricity, for the crystal as relaxed in r²SCAN+U (U = 1 eV on V)", "program": "dft"}, "notes": ["Perturbation theory here doesn't take r²SCAN+U with spin. So this calculation moves atoms for the vibrations and the Born charges, and takes the electronic permittivity from HSE06, or failing that from PBEsol. It also repeats the whole in PBEsol, for comparison.", "The remaining notes are on the crystal's structure and ground state.", "In our tests on five chlorides and bromides, the gap in r²SCAN with a U was up to 1.5 eV too narrow. We have tested no fluoride, whose gap may be several eV too narrow.", "r²SCAN+U can choose the wrong magnetic order, or give one to a crystal that really has none."], "caution": "The crystal's structure or ground state is in some doubt; see the notes after the results.", "structure": {"cell": {"a": 9.477, "b": 8.46, "c": 5.01}, "sites": [["Li", "4a", 0.1014, 0.0559, 0], ["Li", "4a", 0.1246, 0.6351, 0.4931], ["Li", "4a", 0.1496, 0.4473, 0.9959], ["V", "4a", 0.1288, 0.2593, 0.498], ["F", "4a", 0.0097, 0.4191, 0.6779], ["F", "4a", 0.0202, 0.0918, 0.6519], ["F", "4a", 0.0221, 0.2555, 0.1669], ["F", "4a", 0.2311, 0.4389, 0.3495], ["F", "4a", 0.241, 0.2639, 0.82], ["F", "4a", 0.2505, 0.1072, 0.3135]], "relaxed_in": "r²SCAN+U (U = 1 eV on V)", "starting_structure": "a calculated one from the Materials Cloud three-dimensional crystals database, as copied in the data set Massive Atomic Diversity"}, "ground_state": {"method": "r²SCAN+U", "program": "dft", "energy_above_hull_meV_per_atom": 0, "magnetic_order": "ferromagnetic", "kind_of_order_is_decided_in_this_method": false}, "notes_on_the_results": {"notes": ["Under a small strain the magnetic atoms' orbitals changed their filling, so the response couldn't be followed.", "The remaining notes are on the crystal's structure and ground state.", "The magnetic order is undecided, since the lowest states are too close to rank with confidence.", "The gap depends on the order: in r²SCAN+U and on the same k-points, another state, with opposed spins and no net moment, has a gap that is 0.06 eV wider."]}, "run_times": {"this_calculation": ["r²SCAN+U finite-difference Γ-point phonons with their ground state (40 atoms, 54 k-points, spin-polarised): 2.7 h on 16 vCPUs (Intel Xeon).", "r²SCAN+U single point with Berry-phase polarisation, 63 runs (40 atoms, spin-polarised): from 40 s to 3.9 min (both of those: 72 k-points) on 16 vCPUs, summing to 1.7 h.", "HSE06 single point (40 atoms, 12 k-points, spin-polarised): 7.4 min on 16 vCPUs (Intel Xeon).", "HSE06 DFPT permittivity and Born charges with their ground state (40 atoms, 12 k-points, further k-points of its own for the field's response, spin-polarised): 14 min on 32 vCPUs (Intel Xeon).", "Together these used 80 vCPU-hours."]}}